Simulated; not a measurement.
{"material": "A free film of α (corundum, R-3c) Al2O3 with (11-20) faces, 6 layers of cations thick, at its crystal's own lattice, with 2 × (O replaced by 2 F) on each face of the cell", "series": ["A free film of α (corundum, R-3c) Al2O3 with (11-20) faces, 6 layers of cations thick, at its crystal's own lattice, with both faces ended alike. What changes is the ending.", "A free film of α (corundum, R-3c) Al2O3 with (11-20) faces, 6 layers of cations thick, at its crystal's own lattice, with n × (O replaced by 2 F) on each face of the cell. What changes is the number n."], "method": "Plane-wave PAW DFT in VASP 6.6.1, with static nuclei and a 600 eV cutoff, on a neutral periodic film of Al24O32F8 with 14 Å of vacuum and a dipole correction. It was cut from the crystal's r²SCAN+rVV10 structure (indexed on a cell of 4.750, 4.750 and 12.963 Å at 90.0°, 90.0° and 120.0°), with a face of 5.118 × 6.982 Å at 84.2°. Energies are on a 2×2 k-mesh that is shifted off Γ. Levels are on a 4×2 one with Γ, which can miss a band's edge, and so are HSE06's energies, as differences from r²SCAN+rVV10's. One-shot HSE06 is HSE06's energy and levels on r²SCAN+rVV10's orbitals, without self-consistency. There is no vibrational energy, substrate or electrode. The learned potential PET-MAD, with an electrostatic term of ours, relaxed 692 arrangements of a face on 2 cuts of the crystal, with the inside held, and then 63 whole films. With its steps, r²SCAN+rVV10 relaxed 2 structures, and this is the lowest that keeps the phase. The others ended +0.09 eV from it. No larger cell was searched, and no other phase unless the film fell into it. Every atom was free, with no symmetry. The other functionals' values are single points on that structure and on its crystal's. By our own marks, a film keeps its phase if at most a twentieth of its middle layers' bonds break, as few are new, and as vectors they lie within 0.35 Å of the crystal's on average. A bond that moves by over 1.2 Å counts as broken.", "known_errors": ["We have no measured energy for this sort of ending.", "The crystals' ionisation energies in HSE06, one-shot or self-consistent, against 9 from photoemission on oxides and GaN: 7% off on average (our mark is 10%), and 3 are too large in size; the changes between them are 71% off (mark 50%), and 24 of 27 go the right way. This missed our marks.", "A search with twice the effort, from another seed, found a lower form, by over 0.02 J/m², in 3 of 34 films with an ending or moved ions that keep their phase. The largest gain was 0.09 J/m², or 8% of their mean surface energy.", "The records give the forms so found, but a film with no such start may have missed as much.", "In PBEsol, Quantum ESPRESSO's energies for each area differ from VASP's by 1.1% on average, in 82 of our bare films.", "On average over the 27 of our bare Al2O3 films that had both, one-shot HSE06 differs from self-consistent HSE06 by 0.2% in the energy for each area, +0.06 eV (+0.8%) in the ionisation energy and -0.01 eV (-0.2%) in the gap."], "thickness_at_the_crystal's_density_nm": 1.42, "r²SCAN+rVV10_phase": "Of the 72 bonds that its middle has as cut, it has broken 0, and it has made 0 new. As vectors they lie 0.02 Å from the crystal's. The coordination there is 5.8. So it keeps its phase.", "energies": {"about": "The film's energy over that of its crystal and the gases, for the area of its two faces, so it's their mean. The cell takes up 8 HF and gives off 4 H2O, as free molecules at 0 K.", "surface_energy_J_per_m2": {"r²SCAN+rVV10": 0.076, "r²SCAN": -0.098, "PBEsol": 0.034, "LDA": -0.003, "one-shot HSE06": -0.043}, "the_compound's_usual_phase": "α (corundum, R-3c)", "the_film's_energy_over_that_phase's_crystal_and_the_gases_meV_per_cation": {"r²SCAN+rVV10": 14.1, "r²SCAN": -18.2, "PBEsol": 6.2, "LDA": -0.6, "one-shot HSE06": -7.9}, "coverage": "5.63 × (O replaced by 2 F) per nm²", "energy_of_the_change_from_the_bare_film_eV": {"for": "each (O replaced by 2 F)", "r²SCAN+rVV10": -2.726, "r²SCAN": -2.65, "PBEsol": -2.354, "LDA": -2.67, "one-shot HSE06": -2.406, "methods_agree_on_the_sign": "yes"}}, "r²SCAN+rVV10_stress": {"about": "The film's stress beyond its crystal's, as the mean of its two faces. It's positive where a face would shrink, and x is along the cell's first axis.", "surface_stress_N_per_m": {"xx": -1.32, "yy": 1.2, "xy": -0.95}}, "levels_eV": {"the_top's_vacuum_over_the_bottom's": {"r²SCAN+rVV10": 0.0, "r²SCAN": 0.0, "PBEsol": 0.0, "LDA": 0.0}, "about_the_edges": "Against the vacuum beside each face. The film's own edges are its last filled and first empty levels, wherever in the film they lie. The crystal's edges are those of the bulk, placed by the mean potential at the middle layers' cations, so they leave out surface states and confinement.", "the_film's_own_edges": {"r²SCAN+rVV10": {"top": {"ionisation_energy": 9.3, "electron_affinity": 3.2}, "bottom": {"ionisation_energy": 9.3, "electron_affinity": 3.2}, "gap": 6.1}, "one-shot HSE06": {"top": {"ionisation_energy": 10.2, "electron_affinity": 2.96}, "bottom": {"ionisation_energy": 10.2, "electron_affinity": 2.96}, "gap": 7.24}}, "the_crystal's_edges": {"r²SCAN+rVV10": {"top": {"ionisation_energy": 9.64, "electron_affinity": 2.45}, "bottom": {"ionisation_energy": 9.64, "electron_affinity": 2.45}, "gap": 7.19}, "one-shot HSE06": {"top": {"ionisation_energy": 10.45, "electron_affinity": 2.31}, "bottom": {"ionisation_energy": 10.45, "electron_affinity": 2.31}, "gap": 8.14}}, "change_in_the_crystal's_ionisation_energy_from_the_bare_film_as_the_faces'_mean": {"r²SCAN+rVV10": 0.81, "one-shot HSE06": 0.81, "methods_agree_on_the_sign": "yes"}}, "r²SCAN+rVV10_structure": {"about": "Coordinations are Hoppe's effective ones, with their weighted bond lengths. An anion's charge is Bader's, with its hydrogens'. A face's anions are those down to 1.2 Å under its outer layer of cations.", "space_group_within_0.05_A": "Pc", "its_cut_leaves_two_like_faces": true, "the_crystal": {"coordination": 5.8, "bond_A": 1.899, "bader_charge_e": 2.52, "anions": ["6 O on 4 cations at 1.91 Å, -1.68 e"]}, "layers_of_cations_from_the_top": {"coordination": [5.1, 5.8, 5.8, 5.8, 5.8, 5.1], "bond_A": [1.842, 1.896, 1.899, 1.899, 1.896, 1.841], "bader_charge_e": [2.53, 2.52, 2.52, 2.52, 2.52, 2.53]}, "spacings_between_them_A": [2.39, 2.375, 2.376, 2.375, 2.39], "their_changes_from_the_crystal's_percent": [0.6, 0.0, 0.1, 0.0, 0.6], "each_face's_anions_and_any_foreign_ones_inside": {"top": ["1 F on 1 cation at 1.66 Å, -0.85 e", "2 F on 2 cations at 1.81 Å, -0.86 e", "1 F on 3 cations at 1.97 Å, -0.89 e", "1 O on 3 cations at 1.82 Å, -1.63 e", "3 O on 4 cations at 1.92 Å, -1.67 e"], "bottom": ["1 F on 1 cation at 1.66 Å, -0.85 e", "2 F on 2 cations at 1.81 Å, -0.86 e", "1 F on 3 cations at 1.97 Å, -0.89 e", "1 O on 3 cations at 1.82 Å, -1.63 e", "3 O on 4 cations at 1.92 Å, -1.67 e"]}, "cell_A": [[5.118, 0.0, 0.0], [0.71, 6.946, 0.0], [0.0, 0.0, 29.0]], "fractional_positions": {"F": "0.1199 0.0960 0.7588; 0.5054 0.7470 0.7510; 0.9922 0.7405 0.7327; 0.6475 0.0881 0.7277; 0.1477 0.0879 0.2723; 0.4923 0.7402 0.2673; 0.0056 0.7467 0.2490; 0.6203 0.0953 0.2412", "O": "0.3716 0.3997 0.7269; 0.3434 0.9072 0.6817; 0.6594 0.5992 0.6784; 0.9905 0.2547 0.6746; 0.5008 0.2432 0.6515; 0.8479 0.9039 0.6490; 0.1576 0.5979 0.6486; 0.1511 0.0967 0.5983; 0.8496 0.4036 0.5976; 0.5014 0.7519 0.5914; 0.0001 0.7517 0.5729; 0.3471 0.4039 0.5660; 0.6532 0.0966 0.5652; 0.3457 0.9037 0.5161; 0.6529 0.5983 0.5158; 0.9997 0.2511 0.5093; 0.4998 0.2511 0.4907; 0.1529 0.5982 0.4842; 0.8458 0.9037 0.4839; 0.1533 0.0965 0.4348; 0.8472 0.4038 0.4340; 0.5002 0.7516 0.4271; 0.0015 0.7518 0.4086; 0.3497 0.4035 0.4024; 0.6512 0.0966 0.4017; 0.6577 0.5978 0.3514; 0.3480 0.9037 0.3510; 0.0009 0.2431 0.3485; 0.4907 0.2545 0.3254; 0.1595 0.5990 0.3216; 0.8436 0.9071 0.3183; 0.8717 0.3994 0.2731", "Al": "0.2692 0.1571 0.7110; 0.2955 0.6459 0.7080; 0.6961 0.8434 0.7050; 0.6761 0.3529 0.6972; 0.2099 0.8526 0.6249; 0.2034 0.3526 0.6231; 0.8023 0.6509 0.6221; 0.7981 0.1429 0.6214; 0.2957 0.6497 0.5414; 0.2955 0.1488 0.5411; 0.7033 0.3534 0.5408; 0.7035 0.8518 0.5406; 0.2035 0.8517 0.4594; 0.2033 0.3534 0.4592; 0.7956 0.1488 0.4589; 0.7957 0.6497 0.4586; 0.2982 0.1428 0.3787; 0.3024 0.6508 0.3779; 0.7035 0.3525 0.3769; 0.7100 0.8525 0.3751; 0.1763 0.3527 0.3028; 0.1963 0.8432 0.2950; 0.7956 0.6457 0.2920; 0.7694 0.1569 0.2890"}}, "run_times": ["a search of the faces with the learned potential PET-MAD, 6 runs (60 to 64 atoms): 149 to 241 s each on 16 vCPUs (AMD EPYC, Intel Xeon).", "relaxations with the learned potential PET-MAD, 3 runs (60 to 64 atoms): 22 to 31 s each on 8 vCPUs (AMD EPYC, Intel Xeon).", "a film's PBEsol single point in Quantum ESPRESSO (60 atoms): 687 s on 16 vCPUs (AMD EPYC).", "a crystal's PBEsol single point in Quantum ESPRESSO (10 atoms): 27 s on 8 vCPUs (Intel Xeon)."]}